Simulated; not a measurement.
{"formula": "SbSI", "space_group": "Pnma", "property": "an insulator's onset of absorption, refractive index and limiting solar efficiency", "method": {"name": "an absorption spectrum, starting from the crystal as relaxed in r²SCAN+rVV10", "program": "dft", "settings": {"gap": "own", "wavelength": 589, "thickness": 500}, "run_in": "r²SCAN+rVV10", "by_quantity": ["optical gap: r²SCAN+rVV10 with independent particles and r²SCAN+rVV10's gap, where absorption reaches 1 per μm; by direct transitions alone, 0.11 eV above the indirect gap", "birefringence: r²SCAN+rVV10 with independent particles and r²SCAN+rVV10's gap, at long wavelengths; in size", "electronic permittivity: r²SCAN+rVV10 with independent particles and r²SCAN+rVV10's gap; a mean over directions", "refractive index: r²SCAN+rVV10 with independent particles and r²SCAN+rVV10's gap, at long wavelengths; a mean over directions"], "in_general": "Direct transitions are summed as independent particles, usually on r²SCAN's bands, and all are moved by one shift, to the chosen method's least direct gap. Excitons, local fields, phonons and spin–orbit coupling are left out. Abbe numbers are typically a quarter too high, and absorption near the edge is often only half the measured. The DFT code gives the shifted dielectric function and the gap's transitions, from few k-points, since it interpolates by k·p theory. Our own scripts work out the absorption, indices, Kane energy and a film's limiting efficiency under NREL's ASTM G173 spectrum."}, "notes": ["Local fields would lower the index and the absorption most for light polarised perpendicular to its chains. If p, d or f levels of Sb and I form a band edge, spin–orbit coupling mixes them, which can brighten a weak or forbidden transition, though not one that parity forbids, and can shrink the spread between polarisations."], "structure": {"cell": {"a": 8.633, "b": 4.087, "c": 10.227}, "sites": [["Sb", "4c", 0.1176, 0.25, 0.1238], ["S", "4c", 0.346, 0.25, 0.4548], ["I", "4c", 0.0088, 0.25, 0.6731]], "relaxed_in": "r²SCAN+rVV10", "starting_structure": "a measured one from the Crystallography Open Database"}, "values": {"photon_energy_at_which_absorption_reaches_1_per_μm_in_eV": "2.0 (by direct transitions alone, 0.11 eV above the indirect gap)", "height_of_the_onset_of_absorption_above_the_band_gap_in_eV": 0.11, "Kane_energy_of_the_transition_across_the_least_direct_gap_in_eV": 0.27, "spread_of_the_onset_of_absorption_between_polarisations_in_eV": 0.12, "absorption_coefficient_at_589_nm_in_per_μm": 5.12, "limiting_solar_efficiency_of_a_film_500_nm_thick_in_%": 21.5, "refractive_index_at_589_nm": 4.34, "refractive_index_at_589_nm_if_that_lies_below_the_direct_gap": null, "long-wave_refractive_index_by_independent_particles": 3.23, "electronic_permittivity_by_independent_particles": 10.4, "birefringence_at_589_nm": 1.496, "birefringence_at_589_nm_if_that_lies_below_the_direct_gap": null, "long-wave_birefringence_by_independent_particles": 0.697, "Abbe_number": null}, "notes_on_the_results": {"notes": ["Optical spectrum by independent particles, in the DFT code with r²SCAN+rVV10, without excitons, local fields, phonons or spin–orbit coupling. The least direct gap is the same as in r²SCAN+rVV10, 1.96 eV. The band gap in r²SCAN+rVV10 is 1.88 eV, and without phonons nothing is absorbed between the two.", "The transition across r²SCAN+rVV10's least direct gap, at a point near k = (0.25, 0, 0.38), is weak: its Kane energy 2|p|²/m is 0.27 eV, as a mean over polarisations (0.19 along a, 0.00 along b and 0.61 along c). The first one at that point whose mean Kane energy is 1 eV or more lies 0.13 eV higher.", "Averaged over polarisations, absorption reaches 1 per μm (10⁴ cm⁻¹) at 2.00 eV, which is 0.11 eV above the band gap of 1.88 eV, and 10 per μm at 2.19 eV. At 589 nm (2.10 eV) it is 5.1 per μm.", "Some polarisation reaches 1 per μm at 1.98 eV, and at 2.10 eV all of them do, a spread of 0.12 eV. By axis, it is first reached at 2.06 eV along a, 2.10 eV along b and 1.98 eV along c.", "Up to 9 eV, the mean ε₂ has a peak of 16 at 2.9 eV.", "With the ions held, the mean permittivity is 10.40 in the static limit, for a long-wave index of 3.23 and a birefringence of 0.697. At 589 nm the mean refractive index is 4.34 (3.51 along a, 5.00 along b and 4.40 along c), with a birefringence of 1.496. That photon's energy lies above the direct gap, so the index there is the real part of a complex one, and can change fast with the wavelength. The mean index rises by 0.7327 from 656 to 486 nm, for an Abbe number of 4.6, which doesn't count, since the crystal absorbs at or near those wavelengths.", "Sunlight (AM1.5G) offers 17.4 mA/cm² above the band gap of 1.88 eV, of which a film 500 nm thick on a mirror, with no reflection at its front, absorbs 14.7 by direct transitions. With only the radiative loss of a perfect absorber with that gap, the film's efficiency would be 21.5%."]}, "run_times": {"this_calculation": ["r²SCAN+rVV10 single point with independent-particle optics, 2 runs (12 atoms, 60 k-points): 41 s (1 k-point for the optics, 23 empty bands) and 13 min (64 empty bands) on 4 vCPUs (Intel Xeon)."]}}